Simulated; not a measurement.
{"material": "monolayer WSSe (S side down) on ZrC(100)", "family": "contacts to monolayer semiconductors", "design": {"channel": "S-down-WSSe", "contact": "ZrC", "face": null}, "system": "monolayer WSSe (S side down) on ZrC(100)", "channel": "WSSe (S side down)", "contact": "ZrC", "contact_structure": "rock salt", "contact_face": "(100)", "method": "One unstrained sheet on a slab of the contact, relaxed in r²SCAN+rVV10 by our DFT code, with 0.1 eV of Gaussian smearing, from a structure that the learned potential PET-MAD had chosen and relaxed. The free sheet's HSE06 band edges, with spin–orbit shifts from r²SCAN in VASP, are placed by the electrostatic potential at the sheet's innermost atoms. The values are the cells' weighted mean.", "check_against_measurements": {"summary": "Against published spectra of 18 monolayers on clean conductors (such as those of Bruix et al.), hole barriers were 0.20 eV off (root mean square, and 0.64 at worst), and the change from one channel to another 0.13 eV off, while three monolayer transistors' electron barriers (Xing et al. and Liu et al.) were 0.16 to 0.63 eV under the calculated ones. The change from one contact to another is much less sure: in those spectra it was 0.23 eV off, no better than predicting no change (0.20), and in devices, mostly of thicker flakes that were calculated as one sheet, it was 0.34 eV off against 0.42, a gain that rests on one laboratory's series, with only 5 of 14 large calculated changes measured at half their size or more. One more measured contact gave no result, as its relaxation didn't settle. A later comparison, with one spectrum each of MoSSe, WSSe, PtTe₂, phosphorene, arsenene and PbI₂ (such as that of Sakano et al.), was worse: their hole barriers were 0.38 eV off (0.73 for phosphorene), and a change of channel 0.41 eV, against 0.73 for predicting none. Beyond those, only the dichalcogenides of Mo and W, PtSe₂, InSe and GaSe were compared. The other properties, the metallic compounds and most of the other contacts weren't.", "properties": {"electron barrier": {"bar": "missed, with an error of 0.23 eV in a change of contact in spectra, against 0.20 for predicting no change, though it met the bar in devices and, over all the spectra, for a change of channel", "least_change_taken_as_resolved": "0.45 eV"}, "hole barrier": {"bar": "missed, with an error of 0.23 eV in a change of contact in spectra, against 0.20 for predicting no change, though it met the bar in devices and, over all the spectra, for a change of channel", "least_change_taken_as_resolved": "0.45 eV"}}, "failed": {"a barrier's change between two contacts, against spectra": "an error in a change of 0.23 eV, against a bar of 0.40 and 0.20 for predicting no change, though it beat that against devices"}}, "limits": "This is an ideal, clean and static contact to an undoped sheet, unlike a metal that is evaporated straight onto one. The free sheet's edges are moved rigidly, which leaves out the contact's screening of the gap and the mixing of their states. Barriers read from transistors can be far lower. Only pure Fe, Co and Ni have spin, and no charge density wave is looked for, though a contact's free top layer can relax into one. The sheet can shift one thin slab's work function by up to about 0.3 eV.", "notes": ["its edges are moved with the potential at its middle, so once carriers enter a band that lies on one side, the barriers can be off by about 0.3 eV"], "definitions": "The electron barrier is the sheet's conduction edge less the Fermi level, and the hole barrier the Fermi level less its valence edge. The spacing is between the two facing planes of atoms. The work of separation parts the two without letting either relax.", "free_sheet": {"structure": "Janus 2H", "lattice_A": [3.233, 3.233], "ionisation_energy_eV": 5.964, "electron_affinity_eV": 4.034}, "values": {"electron_barrier_eV": 0.193, "hole_barrier_eV": 1.737, "work_function_of_slab_underside_eV": 4.019, "vacuum_level_change_on_adding_sheet_eV": -0.487, "rigid_work_of_separation_J_per_m2": 0.557, "spacing_between_outer_planes_A": 3.043}, "cells": [{"contact_thickness": "4 planes", "contact_strains": [0.0103, -0.0278], "area_A2": 54.31, "weight": 0.5, "values": {"electron_barrier_eV": 0.162, "hole_barrier_eV": 1.768, "work_function_of_slab_underside_eV": 3.952, "vacuum_level_change_on_adding_sheet_eV": -0.454, "rigid_work_of_separation_J_per_m2": 0.56, "spacing_between_outer_planes_A": 3.04}, "largest_force_eV_per_A": 0.017, "structure_from_learned_potential": {"cell_A": [[3.233, 0.0, 0.0], [0.0, 16.799, 0.0], [0.0, 0.0, 27.544]], "symbols": ["W", "S", "Se", "W", "S", "Se", "W", "S", "Se", "W", "S", "Se", "W", "S", "Se", "W", "S", "Se", "Zr", "Zr", "Zr", "Zr", "Zr", "C", "C", "C", "C", "C", "Zr", "Zr", "Zr", "Zr", "Zr", "C", "C", "C", "C", "C", "Zr", "Zr", "Zr", "Zr", "Zr", "C", "C", "C", "C", "C", "Zr", "Zr", "Zr", "Zr", "Zr", "C", "C", "C", "C", "C"], "positions_A": [[0.672, 2.043, 18.731], [0.643, 3.837, 17.102], [0.658, 3.979, 20.336], [2.272, 4.841, 18.593], [2.306, 6.706, 17.04], [2.29, 6.739, 20.251], [0.675, 7.676, 18.558], [0.644, 9.603, 17.088], [0.658, 9.49, 20.318], [2.272, 10.485, 18.659], [2.302, 12.422, 17.237], [2.289, 12.275, 20.457], [0.675, 13.28, 18.804], [0.656, 15.151, 17.306], [0.666, 15.118, 20.544], [2.28, 16.054, 18.841], [2.3, 17.852, 17.249], [2.288, 17.974, 20.474], [-0.006, 13.434, 14.037], [0.018, 10.072, 14.041], [-0.014, 6.72, 14.035], [0.019, 3.367, 14.04], [-0.006, 0.002, 14.036], [1.63, 15.119, 14.016], [1.607, 11.75, 14.01], [1.624, 8.398, 14.002], [1.619, 5.047, 14.001], [1.61, 1.691, 14.011], [1.616, 15.119, 11.713], [1.616, 11.759, 11.713], [1.616, 8.4, 11.713], [1.616, 5.04, 11.713], [1.616, 1.68, 11.713], [0.0, 0.0, 11.742], [0.0, 13.439, 11.742], [0.0, 10.08, 11.742], [0.0, 6.72, 11.742], [0.0, 3.36, 11.742], [0.0, 0.0, 9.382], [0.0, 13.439, 9.382], [0.0, 10.08, 9.382], [0.0, 6.72, 9.382], [0.0, 3.36, 9.382], [1.616, 1.68, 9.338], [1.616, 15.119, 9.338], [1.616, 11.759, 9.338], [1.616, 8.4, 9.338], [1.616, 5.04, 9.338], [1.616, 1.68, 7.072], [1.616, 15.119, 7.072], [1.616, 11.759, 7.072], [1.616, 8.4, 7.072], [1.616, 5.04, 7.072], [3.233, 3.36, 7.0], [3.233, 0.0, 7.0], [3.233, 13.439, 7.0], [3.233, 10.08, 7.0], [3.233, 6.72, 7.0]]}, "structure_after_dft": {"cell_A": [[3.233, 0.0, 0.0], [0.0, 16.799, 0.0], [0.0, 0.0, 27.544]], "symbols": ["W", "S", "Se", "W", "S", "Se", "W", "S", "Se", "W", "S", "Se", "W", "S", "Se", "W", "S", "Se", "Zr", "Zr", "Zr", "Zr", "Zr", "C", "C", "C", "C", "C", "Zr", "Zr", "Zr", "Zr", "Zr", "C", "C", "C", "C", "C", "Zr", "Zr", "Zr", "Zr", "Zr", "C", "C", "C", "C", "C", "Zr", "Zr", "Zr", "Zr", "Zr", "C", "C", "C", "C", "C"], "positions_A": [[0.702, 2.042, 18.651], [0.665, 3.834, 17.003], [0.681, 3.995, 20.229], [2.296, 4.852, 18.491], [2.342, 6.727, 16.938], [2.323, 6.744, 20.155], [0.711, 7.687, 18.468], [0.666, 9.632, 17.016], [0.681, 9.487, 20.244], [2.294, 10.502, 18.601], [2.328, 12.443, 17.192], [2.317, 12.271, 20.422], [0.703, 13.284, 18.774], [0.68, 15.147, 17.272], [0.687, 15.128, 20.509], [2.303, 16.058, 18.802], [2.33, 17.835, 17.174], [2.318, 17.997, 20.405], [-0.012, 13.435, 14.043], [0.02, 10.07, 14.056], [-0.026, 6.718, 14.051], [0.018, 3.367, 14.055], [-0.008, 0.004, 14.043], [1.624, 15.119, 14.075], [1.608, 11.752, 14.072], [1.616, 8.396, 14.066], [1.619, 5.045, 14.064], [1.605, 1.689, 14.071], [1.616, 15.119, 11.741], [1.616, 11.759, 11.741], [1.616, 8.4, 11.741], [1.616, 5.04, 11.741], [1.616, 1.68, 11.741], [0.0, 0.0, 11.763], [0.0, 13.439, 11.763], [0.0, 10.08, 11.763], [0.0, 6.72, 11.763], [0.0, 3.36, 11.763], [0.0, 0.0, 9.409], [0.0, 13.439, 9.409], [0.0, 10.08, 9.409], [0.0, 6.72, 9.409], [0.0, 3.36, 9.409], [1.616, 1.68, 9.377], [1.616, 15.119, 9.377], [1.616, 11.759, 9.377], [1.616, 8.4, 9.377], [1.616, 5.04, 9.377], [1.616, 1.68, 7.113], [1.616, 15.119, 7.113], [1.616, 11.759, 7.113], [1.616, 8.4, 7.113], [1.616, 5.04, 7.113], [3.233, 3.36, 7.055], [3.233, 0.0, 7.055], [3.233, 13.439, 7.055], [3.233, 10.08, 7.055], [3.233, 6.72, 7.055]]}}, {"contact_thickness": "5 planes", "contact_strains": [0.0103, -0.0278], "area_A2": 54.31, "weight": 0.5, "values": {"electron_barrier_eV": 0.223, "hole_barrier_eV": 1.707, "work_function_of_slab_underside_eV": 4.086, "vacuum_level_change_on_adding_sheet_eV": -0.52, "rigid_work_of_separation_J_per_m2": 0.553, "spacing_between_outer_planes_A": 3.047}, "largest_force_eV_per_A": 0.017, "structure_from_learned_potential": {"cell_A": [[3.233, 0.0, 0.0], [0.0, 16.799, 0.0], [0.0, 0.0, 29.913]], "symbols": ["W", "S", "Se", "W", "S", "Se", "W", "S", "Se", "W", "S", "Se", "W", "S", "Se", "W", "S", "Se", "Zr", "Zr", "Zr", "Zr", "Zr", "C", "C", "C", "C", "C", "Zr", "Zr", "Zr", "Zr", "Zr", "C", "C", "C", "C", "C", "Zr", "Zr", "Zr", "Zr", "Zr", "C", "C", "C", "C", "C", "Zr", "Zr", "Zr", "Zr", "Zr", "C", "C", "C", "C", "C", "Zr", "Zr", "Zr", "Zr", "Zr", "C", "C", "C", "C", "C"], "positions_A": [[0.672, 2.049, 21.104], [0.646, 3.843, 19.475], [0.662, 3.985, 22.709], [2.276, 4.847, 20.966], [2.31, 6.71, 19.411], [2.293, 6.744, 22.625], [0.678, 7.679, 20.93], [0.647, 9.603, 19.458], [0.662, 9.493, 22.688], [2.274, 10.488, 21.029], [2.302, 12.423, 19.606], [2.289, 12.276, 22.827], [0.674, 13.283, 21.173], [0.656, 15.155, 19.677], [0.666, 15.122, 22.913], [2.28, 16.059, 21.211], [2.3, 17.859, 19.621], [2.289, 17.979, 22.846], [-0.007, 13.434, 16.404], [0.017, 10.072, 16.407], [-0.014, 6.72, 16.401], [0.017, 3.366, 16.406], [-0.007, 0.002, 16.402], [1.631, 15.119, 16.389], [1.608, 11.75, 16.382], [1.624, 8.398, 16.374], [1.619, 5.047, 16.374], [1.611, 1.691, 16.384], [1.616, 15.119, 14.079], [1.616, 11.759, 14.079], [1.616, 8.4, 14.079], [1.616, 5.04, 14.079], [1.616, 1.68, 14.079], [0.0, 0.0, 14.112], [0.0, 13.439, 14.112], [0.0, 10.08, 14.112], [0.0, 6.72, 14.112], [0.0, 3.36, 14.112], [0.0, 0.0, 11.727], [0.0, 13.439, 11.727], [0.0, 10.08, 11.727], [0.0, 6.72, 11.727], [0.0, 3.36, 11.727], [1.616, 1.68, 11.716], [1.616, 15.119, 11.716], [1.616, 11.759, 11.716], [1.616, 8.4, 11.716], [1.616, 5.04, 11.716], [1.616, 1.68, 9.386], [1.616, 15.119, 9.386], [1.616, 11.759, 9.386], [1.616, 8.4, 9.386], [1.616, 5.04, 9.386], [3.233, 3.36, 9.349], [3.233, 0.0, 9.349], [3.233, 13.439, 9.349], [3.233, 10.08, 9.349], [3.233, 6.72, 9.349], [0.0, 3.36, 7.079], [0.0, 0.0, 7.079], [0.0, 13.439, 7.079], [0.0, 10.08, 7.079], [0.0, 6.72, 7.079], [1.616, 5.04, 7.0], [1.616, 1.68, 7.0], [1.616, 15.119, 7.0], [1.616, 11.759, 7.0], [1.616, 8.4, 7.0]]}, "structure_after_dft": {"cell_A": [[3.233, 0.0, 0.0], [0.0, 16.799, 0.0], [0.0, 0.0, 29.913]], "symbols": ["W", "S", "Se", "W", "S", "Se", "W", "S", "Se", "W", "S", "Se", "W", "S", "Se", "W", "S", "Se", "Zr", "Zr", "Zr", "Zr", "Zr", "C", "C", "C", "C", "C", "Zr", "Zr", "Zr", "Zr", "Zr", "C", "C", "C", "C", "C", "Zr", "Zr", "Zr", "Zr", "Zr", "C", "C", "C", "C", "C", "Zr", "Zr", "Zr", "Zr", "Zr", "C", "C", "C", "C", "C", "Zr", "Zr", "Zr", "Zr", "Zr", "C", "C", "C", "C", "C"], "positions_A": [[0.701, 2.047, 21.023], [0.665, 3.841, 19.374], [0.681, 3.999, 22.604], [2.296, 4.857, 20.866], [2.34, 6.731, 19.31], [2.322, 6.748, 22.53], [0.709, 7.691, 20.843], [0.666, 9.634, 19.387], [0.681, 9.492, 22.617], [2.294, 10.504, 20.973], [2.326, 12.444, 19.56], [2.316, 12.276, 22.792], [0.702, 13.288, 21.142], [0.68, 15.152, 19.639], [0.687, 15.132, 22.878], [2.303, 16.062, 21.171], [2.329, 17.842, 19.544], [2.317, 18.0, 22.776], [-0.011, 13.435, 16.401], [0.019, 10.071, 16.415], [-0.024, 6.718, 16.41], [0.017, 3.367, 16.413], [-0.007, 0.004, 16.401], [1.623, 15.118, 16.441], [1.61, 11.751, 16.437], [1.616, 8.396, 16.431], [1.619, 5.045, 16.43], [1.606, 1.688, 16.437], [1.616, 15.119, 14.099], [1.616, 11.759, 14.099], [1.616, 8.4, 14.099], [1.616, 5.04, 14.099], [1.616, 1.68, 14.099], [0.0, 0.0, 14.13], [0.0, 13.439, 14.13], [0.0, 10.08, 14.13], [0.0, 6.72, 14.13], [0.0, 3.36, 14.13], [0.0, 0.0, 11.752], [0.0, 13.439, 11.752], [0.0, 10.08, 11.752], [0.0, 6.72, 11.752], [0.0, 3.36, 11.752], [1.616, 1.68, 11.747], [1.616, 15.119, 11.747], [1.616, 11.759, 11.747], [1.616, 8.4, 11.747], [1.616, 5.04, 11.747], [1.616, 1.68, 9.406], [1.616, 15.119, 9.406], [1.616, 11.759, 9.406], [1.616, 8.4, 9.406], [1.616, 5.04, 9.406], [3.233, 3.36, 9.37], [3.233, 0.0, 9.37], [3.233, 13.439, 9.37], [3.233, 10.08, 9.37], [3.233, 6.72, 9.37], [0.0, 3.36, 7.109], [0.0, 0.0, 7.109], [0.0, 13.439, 7.109], [0.0, 10.08, 7.109], [0.0, 6.72, 7.109], [1.616, 5.04, 7.047], [1.616, 1.68, 7.047], [1.616, 15.119, 7.047], [1.616, 11.759, 7.047], [1.616, 8.4, 7.047]]}}], "notes_on_the_results": {"notes": ["the sheet is polar, so its ionisation energy and affinity are those of the side that faces the contact; on the free sheet's far side the vacuum level differs from that side's by −0.71 eV, in r²SCAN", "in the slab's own method the sheet's conduction edge lies at +0.05 eV from the Fermi level, so with 0.1 eV of smearing electrons enter that band and hold the Fermi level there; the electron barrier uses HSE06's edge with its spin–orbit shift, which lies at +0.14 eV from that one"]}, "run_times": ["starting structure from the learned potential PET-MAD, 2 runs (58 to 68 atoms): 44 to 50 s each on 16 vCPUs (AMD EPYC).", "r²SCAN+rVV10 relaxation in our DFT code, 2 runs (58 to 68 atoms): 358 to 378 s each on 16 vCPUs (AMD EPYC).", "r²SCAN+rVV10 single point in our DFT code (58 atoms): 186 s on 16 vCPUs (Intel Xeon).", "r²SCAN+rVV10 single points on the whole and its two parts in our DFT code, 2 runs (58 to 68 atoms): 160 to 268 s each on 16 vCPUs (AMD EPYC).", "r²SCAN+rVV10 single point in our DFT code (68 atoms): 47 s on 60 vCPUs (AMD EPYC)."]}